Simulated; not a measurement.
{"formula": "CsH", "space_group": "Fm-3m", "property": "a first look at the mean thermal expansion and, from orthorhombic up, each axis's", "method": {"name": "quasi-harmonic phonons in a learned potential, starting from the crystal as relaxed in r²SCAN+rVV10", "program": "the learned potential PET-OMAD", "settings": {"potential": "PET-OMAD"}, "run_in": "PET-OMAD", "by_quantity": ["Grüneisen parameter, linear thermal expansion: PET-OMAD, quasi-harmonic to first order, on a structure that the potential relaxed and DFT didn't, at 300 K", "heat capacity: PET-OMAD, quasi-harmonic to first order, at constant pressure, on a structure that the potential relaxed and DFT didn't, at 300 K"], "in_general": "The potential, not DFT, relaxes the crystal, whose phonons are calculated with it pulled and pushed. Grüneisen's relation gives the expansion, at the volume of 0 K. A potential's phonons can change erratically with strain. Which axis expands most is often wrong. The potential gives the forces and stresses. Our own scripts relax the crystal and take its compliance and force constants by finite differences, phonopy interpolates those, and the scripts sum over the modes.", "caveats": ["This first-order formula was chosen here over the full quasi-harmonic one because it matched measured expansions better, and this crystal may have been among those compared."]}, "caution": "Some of these results are doubtful; see the notes after them.", "values": {"mean_linear_thermal_expansion_at_300_K_by_a_learned_potential_in_10⁻⁶/K": 24.3, "mean_linear_thermal_expansion_from_300_to_1000_K_by_a_learned_potential_in_10⁻⁶/K": null, "mean_Grüneisen_parameter_at_300_K_by_a_learned_potential": 0.77, "thermal_pressure_coefficient_at_300_K_by_a_learned_potential_in_MPa/K": 0.81, "Reuss_bulk_modulus_at_300_K_by_a_learned_potential_in_GPa": null, "heat_capacity_at_constant_pressure_at_300_K_by_a_learned_potential_in_J/(K·mol_of_atoms)": 20.5, "thermal_expansion_along_a_at_300_K_by_a_learned_potential_in_10⁻⁶/K": 24.3, "thermal_expansion_along_b_at_300_K_by_a_learned_potential_in_10⁻⁶/K": 24.3, "thermal_expansion_along_c_at_300_K_by_a_learned_potential_in_10⁻⁶/K": 24.3}, "structure": {"cell": {"a": 6.285}, "sites": [["Cs", "4a", 0, 0, 0], ["H", "4b", 0.5, 0.5, 0.5]], "relaxed_in": "r²SCAN+rVV10", "starting_structure": "a measured one from the Crystallography Open Database"}, "notes_on_the_results": {"notes": ["Thermal expansion, quasi-harmonic to first order, in the learned potential PET-OMAD, which learned PBEsol. The potential itself relaxed the crystal, to 30.60 Å³ per atom, and every value here is for that structure, which DFT didn't relax. The phonons are on a dense mesh, with the crystal pulled and pushed a little. It leaves out electrons, spins, defects, melting and other changes of phase, and any anharmonicity beyond the modes' shift with strain.", "At 300 K the mean linear coefficient is 24.3 × 10⁻⁶/K. The mean coefficient is 6.6 at 100 K, 16.7 at 200 K, 28.4 at 400 K, 30.6 at 500 K and 32.9 at 700 K. By 1000 K its mean length has changed by over 1.7%, beyond which this first-order theory isn't trusted. At face value, and if the crystal stays solid, it gives an average of 31.6 from 300 to 1000 K, which isn't counted as a result. The modes and the stiffness are kept as at 0 K, so a real crystal's coefficient usually rises further when hot.", "At 300 K the coefficient is the mean Grüneisen parameter, 0.77, times the heat capacity, 1.05 J/(K cm³), over three times the bulk modulus, 11.2 GPa by Reuss's bound, all at the volume that zero-point motion gives at 0 K. The first two multiply to the thermal pressure coefficient, by which the pressure rises at fixed volume: 0.81 MPa/K.", "The lower half of the modes, at 39 cm⁻¹ on average and with 100% of their kinetic energy on Cs, have a Grüneisen parameter of 0.28, and add 5.4 × 10⁻⁶/K to the mean coefficient. For the upper half (516 cm⁻¹, 100% on H) those are 1.57 and 18.9.", "Zero-point motion changes the static crystal's volume by +3.76%, and warming to 300 K by a further +1.10%. The bulk modulus, 9.2 GPa in the static crystal, rises with that, where a crystal's usually falls. So the 11.8 GPa that it comes to when warm isn't counted as a result, and the coefficients, which are divided by it, are less sure. The heat capacity at 300 K is 20.1 J/(K·mol of atoms) at constant volume, and 20.5 at constant pressure."]}, "run_times": {"this_calculation": ["The learned potential PET-OMAD, relaxation (2 atoms): 9 s on 4 vCPUs (AMD EPYC).", "The learned potential PET-OMAD, relaxation, and quasi-harmonic phonons in supercells (2-atom unit cell): 35 s on 4 vCPUs (AMD EPYC).", "Together these used 2.9 vCPU-minutes."]}}